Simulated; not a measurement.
{"series": "A free film of HfO2 with faces that come from the fluorite cube's {100}, 6 layers of cations thick, at its crystal's own lattice, with 1 × (O replaced by 2 Cl) on each face of the cell", "what_changes": "the phase and its face", "about": "These values are gathered from the members' own records, and the series may have further members that aren't given here. A pair of members is compared in the methods that have both. The methods disagree on it if two put it in opposite orders, each by more than any stated margin, and it's otherwise too close to tell if one is within that margin. Signs are counted likewise. A percentage is null where the mean size is within the margin. Agreement between methods doesn't show that they're right.", "quantities": [{"quantity": "the mean surface energy of its two faces, against free HCl and H2O at 0 K, in J/m²", "methods_and_checks": ["Single points, in VASP unless another code is named, on r²SCAN+rVV10 structures that the learned potential PET-MAD searched, at 0 K with static nuclei. One-shot HSE06 is HSE06's energy and levels on r²SCAN+rVV10's orbitals, without self-consistency. It hasn't been checked against measurements. A search with twice the effort, from another seed, found a lower form, by over 0.02 J/m², in 3 of 34 films with an ending or moved ions that keep their phase. The largest gain was 0.09 J/m², or 8% of their mean surface energy. The records give the forms so found, but a film with no such start may have missed as much."], "members": [{"member": "antipolar orthorhombic (Pbca), (100)", "note": "It was cut through a plane of cations, which left at least one face grooved or stepped, with its outer plane only partly filled. Its layers here are equal groups of cations in order of their heights as cut, and one may span two planes. It lies on another cut of the crystal than the one that breaks the fewest bonds, on which it ended higher or left its phase. Like films may lie on either cut, and a difference between them can be mainly due to that. The bare film that its change counts from lies on another cut of the crystal, so that change includes rearranging the film from one cut to the other. The bare film that its change counts from is only metastable, 0.37 J/m² over one that has left the phase, in r²SCAN+rVV10. Its cut leaves two unlike faces.", "r²SCAN+rVV10": 1.267, "r²SCAN": 1.094, "PBEsol": 1.024, "LDA": 1.17, "one-shot HSE06": 0.936, "HSE06": 0.926}, {"member": "monoclinic (P2₁/c), (001)", "note": "It lies on another cut of the crystal than the one that breaks the fewest bonds, on which it ended higher or left its phase. Its cut leaves part of a rumpled layer on each face, so each of its layers here joins parts of two. Like films may lie on either cut, and a difference between them can be mainly due to that. The bare film that its change counts from lies on another cut of the crystal, so that change includes rearranging the film from one cut to the other.", "r²SCAN+rVV10": 0.832, "r²SCAN": 0.691, "PBEsol": 0.645, "LDA": 0.766, "one-shot HSE06": 0.556, "HSE06": 0.55}, {"member": "monoclinic (P2₁/c), (010)", "note": "It lies on another cut of the crystal than the one that breaks the fewest bonds, on which it ended higher or left its phase. Its cut leaves part of a rumpled layer on each face, so each of its layers here joins parts of two. Like films may lie on either cut, and a difference between them can be mainly due to that. The bare film that its change counts from lies on another cut of the crystal, so that change includes rearranging the film from one cut to the other.", "r²SCAN+rVV10": 0.86, "r²SCAN": 0.725, "PBEsol": 0.664, "LDA": 0.774, "one-shot HSE06": 0.592, "HSE06": 0.586}, {"member": "monoclinic (P2₁/c), (100)", "note": "It was cut through a plane of cations, which left at least one face grooved or stepped, with its outer plane only partly filled. Its layers here are equal groups of cations in order of their heights as cut, and one may span two planes. It lies on another cut of the crystal than the one that breaks the fewest bonds, on which it ended higher or left its phase. Like films may lie on either cut, and a difference between them can be mainly due to that. The bare film that its change counts from lies on another cut of the crystal, so that change includes rearranging the film from one cut to the other. Its cut leaves two unlike faces.", "r²SCAN+rVV10": 1.107, "r²SCAN": 0.966, "PBEsol": 0.892, "LDA": 0.999, "one-shot HSE06": 0.822, "HSE06": 0.815}, {"member": "polar orthorhombic (Pca2₁), (001)", "note": "It has left its phase, as it was cut, and its middle fits the monoclinic (P2₁/c) crystal."}, {"member": "polar orthorhombic (Pca2₁), (010)", "note": "It was cut through a plane of cations, which left at least one face grooved or stepped, with its outer plane only partly filled. Its layers here are equal groups of cations in order of their heights as cut, and one may span two planes. It lies on another cut of the crystal than the one that breaks the fewest bonds, on which it ended higher or left its phase. Like films may lie on either cut, and a difference between them can be mainly due to that. The bare film that its change counts from lies on another cut of the crystal, so that change includes rearranging the film from one cut to the other. The bare film that its change counts from is only metastable, 0.44 J/m² over one that has left the phase, in r²SCAN+rVV10. Its cut leaves two unlike faces.", "r²SCAN+rVV10": 1.209, "r²SCAN": 1.048, "PBEsol": 0.975, "LDA": 1.107, "one-shot HSE06": 0.896, "HSE06": 0.888}, {"member": "polar orthorhombic (Pca2₁), (100)", "note": "It lies on another cut of the crystal than the one that breaks the fewest bonds, on which it ended higher or left its phase. Its cut leaves part of a rumpled layer on each face, so each of its layers here joins parts of two. Like films may lie on either cut, and a difference between them can be mainly due to that. The bare film that its change counts from lies on another cut of the crystal, so that change includes rearranging the film from one cut to the other. The bare film that its change counts from is only metastable, 0.06 J/m² over one that has left the phase, in r²SCAN+rVV10.", "r²SCAN+rVV10": 0.827, "r²SCAN": 0.681, "PBEsol": 0.631, "LDA": 0.741, "one-shot HSE06": 0.545, "HSE06": 0.538}, {"member": "tetragonal (P4₂/nmc), (001)", "note": "A film that we count as having left this phase is 0.89 J/m² lower in r²SCAN+rVV10. Any faces with which it leaves its phase are passed over, so its faces needn't be those that it has at other thicknesses. The bare film that its change counts from is only metastable, 0.19 J/m² over one that has left the phase, in r²SCAN+rVV10.", "r²SCAN+rVV10": 1.545, "r²SCAN": 1.461, "PBEsol": 1.287, "LDA": 1.252, "one-shot HSE06": 1.368, "HSE06": 1.36}, {"member": "tetragonal (P4₂/nmc), (110)", "note": "It has left its phase, as it was cut, and its middle fits the monoclinic (P2₁/c) crystal."}], "agreement": {"margin": 0.02, "all methods": {"on_each_member's_sign": {"agree": 7, "disagree": 0}, "on_each_pair's_order": {"agree": 19, "disagree": 0, "too_close_to_tell": 2}}, "r²SCAN against r²SCAN+rVV10": {"on_each_member's_sign": {"agree": 7, "disagree": 0}, "on_each_pair's_order": {"agree": 20, "disagree": 0, "too_close_to_tell": 1}, "mean_difference": -0.14, "mean_absolute_difference_as_percent_of_the_mean_size": 12.8, "mean_absolute_difference_in_changes_between_members_as_percent_of_their_mean_size": 9.6}, "PBEsol against r²SCAN+rVV10": {"on_each_member's_sign": {"agree": 7, "disagree": 0}, "on_each_pair's_order": {"agree": 19, "disagree": 0, "too_close_to_tell": 2}, "mean_difference": -0.218, "mean_absolute_difference_as_percent_of_the_mean_size": 20.0, "mean_absolute_difference_in_changes_between_members_as_percent_of_their_mean_size": 10.2}, "LDA against r²SCAN+rVV10": {"on_each_member's_sign": {"agree": 7, "disagree": 0}, "on_each_pair's_order": {"agree": 19, "disagree": 0, "too_close_to_tell": 2}, "mean_difference": -0.12, "mean_absolute_difference_as_percent_of_the_mean_size": 11.0, "mean_absolute_difference_in_changes_between_members_as_percent_of_their_mean_size": 22.0}, "one-shot HSE06 against r²SCAN+rVV10": {"on_each_member's_sign": {"agree": 7, "disagree": 0}, "on_each_pair's_order": {"agree": 20, "disagree": 0, "too_close_to_tell": 1}, "mean_difference": -0.276, "mean_absolute_difference_as_percent_of_the_mean_size": 25.3, "mean_absolute_difference_in_changes_between_members_as_percent_of_their_mean_size": 16.6}, "HSE06 against r²SCAN+rVV10": {"on_each_member's_sign": {"agree": 7, "disagree": 0}, "on_each_pair's_order": {"agree": 20, "disagree": 0, "too_close_to_tell": 1}, "mean_difference": -0.283, "mean_absolute_difference_as_percent_of_the_mean_size": 25.9, "mean_absolute_difference_in_changes_between_members_as_percent_of_their_mean_size": 17.0}}}, {"quantity": "the film's energy over the compound's usual crystal, against free HCl and H2O at 0 K, in meV per cation", "methods_and_checks": ["Single points, in VASP unless another code is named, on r²SCAN+rVV10 structures that the learned potential PET-MAD searched, at 0 K with static nuclei. One-shot HSE06 is HSE06's energy and levels on r²SCAN+rVV10's orbitals, without self-consistency. It hasn't been checked against measurements. A search with twice the effort, from another seed, found a lower form, by over 0.02 J/m², in 3 of 34 films with an ending or moved ions that keep their phase. The largest gain was 0.09 J/m², or 8% of their mean surface energy. The records give the forms so found, but a film with no such start may have missed as much."], "members": [{"member": "antipolar orthorhombic (Pbca), (100)", "note": "It was cut through a plane of cations, which left at least one face grooved or stepped, with its outer plane only partly filled. Its layers here are equal groups of cations in order of their heights as cut, and one may span two planes. It lies on another cut of the crystal than the one that breaks the fewest bonds, on which it ended higher or left its phase. Like films may lie on either cut, and a difference between them can be mainly due to that. The bare film that its change counts from lies on another cut of the crystal, so that change includes rearranging the film from one cut to the other. The bare film that its change counts from is only metastable, 0.37 J/m² over one that has left the phase, in r²SCAN+rVV10. Its cut leaves two unlike faces.", "r²SCAN+rVV10": 370.5, "r²SCAN": 343.2, "PBEsol": 322.3, "LDA": 349.0, "one-shot HSE06": 312.9, "HSE06": 311.2}, {"member": "monoclinic (P2₁/c), (001)", "note": "It lies on another cut of the crystal than the one that breaks the fewest bonds, on which it ended higher or left its phase. Its cut leaves part of a rumpled layer on each face, so each of its layers here joins parts of two. Like films may lie on either cut, and a difference between them can be mainly due to that. The bare film that its change counts from lies on another cut of the crystal, so that change includes rearranging the film from one cut to the other.", "r²SCAN+rVV10": 228.2, "r²SCAN": 189.4, "PBEsol": 176.9, "LDA": 210.2, "one-shot HSE06": 152.4, "HSE06": 150.8}, {"member": "monoclinic (P2₁/c), (010)", "note": "It lies on another cut of the crystal than the one that breaks the fewest bonds, on which it ended higher or left its phase. Its cut leaves part of a rumpled layer on each face, so each of its layers here joins parts of two. Like films may lie on either cut, and a difference between them can be mainly due to that. The bare film that its change counts from lies on another cut of the crystal, so that change includes rearranging the film from one cut to the other.", "r²SCAN+rVV10": 235.7, "r²SCAN": 198.6, "PBEsol": 182.1, "LDA": 212.1, "one-shot HSE06": 162.2, "HSE06": 160.6}, {"member": "monoclinic (P2₁/c), (100)", "note": "It was cut through a plane of cations, which left at least one face grooved or stepped, with its outer plane only partly filled. Its layers here are equal groups of cations in order of their heights as cut, and one may span two planes. It lies on another cut of the crystal than the one that breaks the fewest bonds, on which it ended higher or left its phase. Like films may lie on either cut, and a difference between them can be mainly due to that. The bare film that its change counts from lies on another cut of the crystal, so that change includes rearranging the film from one cut to the other. Its cut leaves two unlike faces.", "r²SCAN+rVV10": 313.3, "r²SCAN": 273.2, "PBEsol": 252.4, "LDA": 282.7, "one-shot HSE06": 232.7, "HSE06": 230.5}, {"member": "polar orthorhombic (Pca2₁), (001)", "note": "It has left its phase, as it was cut, and its middle fits the monoclinic (P2₁/c) crystal.", "r²SCAN+rVV10": 407.2, "r²SCAN": 386.8, "PBEsol": 354.1, "LDA": 346.6, "one-shot HSE06": 360.1, "HSE06": 357.8}, {"member": "polar orthorhombic (Pca2₁), (010)", "note": "It was cut through a plane of cations, which left at least one face grooved or stepped, with its outer plane only partly filled. Its layers here are equal groups of cations in order of their heights as cut, and one may span two planes. It lies on another cut of the crystal than the one that breaks the fewest bonds, on which it ended higher or left its phase. Like films may lie on either cut, and a difference between them can be mainly due to that. The bare film that its change counts from lies on another cut of the crystal, so that change includes rearranging the film from one cut to the other. The bare film that its change counts from is only metastable, 0.44 J/m² over one that has left the phase, in r²SCAN+rVV10. Its cut leaves two unlike faces.", "r²SCAN+rVV10": 375.9, "r²SCAN": 348.7, "PBEsol": 327.0, "LDA": 351.7, "one-shot HSE06": 317.3, "HSE06": 315.5}, {"member": "polar orthorhombic (Pca2₁), (100)", "note": "It lies on another cut of the crystal than the one that breaks the fewest bonds, on which it ended higher or left its phase. Its cut leaves part of a rumpled layer on each face, so each of its layers here joins parts of two. Like films may lie on either cut, and a difference between them can be mainly due to that. The bare film that its change counts from lies on another cut of the crystal, so that change includes rearranging the film from one cut to the other. The bare film that its change counts from is only metastable, 0.06 J/m² over one that has left the phase, in r²SCAN+rVV10.", "r²SCAN+rVV10": 262.0, "r²SCAN": 240.8, "PBEsol": 225.9, "LDA": 243.2, "one-shot HSE06": 215.0, "HSE06": 213.9}, {"member": "tetragonal (P4₂/nmc), (001)", "note": "A film that we count as having left this phase is 0.89 J/m² lower in r²SCAN+rVV10. Any faces with which it leaves its phase are passed over, so its faces needn't be those that it has at other thicknesses. The bare film that its change counts from is only metastable, 0.19 J/m² over one that has left the phase, in r²SCAN+rVV10.", "r²SCAN+rVV10": 536.4, "r²SCAN": 534.0, "PBEsol": 475.3, "LDA": 445.7, "one-shot HSE06": 517.2, "HSE06": 514.3}, {"member": "tetragonal (P4₂/nmc), (110)", "note": "It has left its phase, as it was cut, and its middle fits the monoclinic (P2₁/c) crystal."}]}, {"quantity": "the film's gap, in eV", "methods_and_checks": ["Single points, in VASP unless another code is named, on r²SCAN+rVV10 structures that the learned potential PET-MAD searched, at 0 K with static nuclei. One-shot HSE06 is HSE06's energy and levels on r²SCAN+rVV10's orbitals, without self-consistency. The crystals' ionisation energies in HSE06, one-shot or self-consistent, against 9 from photoemission on oxides and GaN: 7% off on average (our mark is 10%), and 3 are too large in size; the changes between them are 71% off (mark 50%), and 24 of 27 go the right way. This missed our marks. A search with twice the effort, from another seed, found a lower form, by over 0.02 J/m², in 3 of 34 films with an ending or moved ions that keep their phase. The largest gain was 0.09 J/m², or 8% of their mean surface energy. The records give the forms so found, but a film with no such start may have missed as much. One-shot gaps are wider than self-consistent ones by 10% in TiO2, 32% in CeO2, and within 5% of them in our other compounds that had both."], "members": [{"member": "antipolar orthorhombic (Pbca), (100)", "note": "It was cut through a plane of cations, which left at least one face grooved or stepped, with its outer plane only partly filled. Its layers here are equal groups of cations in order of their heights as cut, and one may span two planes. It lies on another cut of the crystal than the one that breaks the fewest bonds, on which it ended higher or left its phase. Like films may lie on either cut, and a difference between them can be mainly due to that. The bare film that its change counts from lies on another cut of the crystal, so that change includes rearranging the film from one cut to the other. The bare film that its change counts from is only metastable, 0.37 J/m² over one that has left the phase, in r²SCAN+rVV10. Its cut leaves two unlike faces.", "r²SCAN+rVV10": 4.7, "one-shot HSE06": 5.93, "HSE06": 5.8}, {"member": "monoclinic (P2₁/c), (001)", "note": "It lies on another cut of the crystal than the one that breaks the fewest bonds, on which it ended higher or left its phase. Its cut leaves part of a rumpled layer on each face, so each of its layers here joins parts of two. Like films may lie on either cut, and a difference between them can be mainly due to that. The bare film that its change counts from lies on another cut of the crystal, so that change includes rearranging the film from one cut to the other.", "r²SCAN+rVV10": 4.58, "one-shot HSE06": 5.72, "HSE06": 5.59}, {"member": "monoclinic (P2₁/c), (010)", "note": "It lies on another cut of the crystal than the one that breaks the fewest bonds, on which it ended higher or left its phase. Its cut leaves part of a rumpled layer on each face, so each of its layers here joins parts of two. Like films may lie on either cut, and a difference between them can be mainly due to that. The bare film that its change counts from lies on another cut of the crystal, so that change includes rearranging the film from one cut to the other.", "r²SCAN+rVV10": 4.67, "one-shot HSE06": 5.86, "HSE06": 5.75}, {"member": "monoclinic (P2₁/c), (100)", "note": "It was cut through a plane of cations, which left at least one face grooved or stepped, with its outer plane only partly filled. Its layers here are equal groups of cations in order of their heights as cut, and one may span two planes. It lies on another cut of the crystal than the one that breaks the fewest bonds, on which it ended higher or left its phase. Like films may lie on either cut, and a difference between them can be mainly due to that. The bare film that its change counts from lies on another cut of the crystal, so that change includes rearranging the film from one cut to the other. Its cut leaves two unlike faces.", "r²SCAN+rVV10": 3.89, "one-shot HSE06": 5.04, "HSE06": 4.89}, {"member": "polar orthorhombic (Pca2₁), (001)", "note": "It has left its phase, as it was cut, and its middle fits the monoclinic (P2₁/c) crystal.", "r²SCAN+rVV10": 4.03, "one-shot HSE06": 5.15, "HSE06": 5.01}, {"member": "polar orthorhombic (Pca2₁), (010)", "note": "It was cut through a plane of cations, which left at least one face grooved or stepped, with its outer plane only partly filled. Its layers here are equal groups of cations in order of their heights as cut, and one may span two planes. It lies on another cut of the crystal than the one that breaks the fewest bonds, on which it ended higher or left its phase. Like films may lie on either cut, and a difference between them can be mainly due to that. The bare film that its change counts from lies on another cut of the crystal, so that change includes rearranging the film from one cut to the other. The bare film that its change counts from is only metastable, 0.44 J/m² over one that has left the phase, in r²SCAN+rVV10. Its cut leaves two unlike faces.", "r²SCAN+rVV10": 4.77, "one-shot HSE06": 5.98, "HSE06": 5.87}, {"member": "polar orthorhombic (Pca2₁), (100)", "note": "It lies on another cut of the crystal than the one that breaks the fewest bonds, on which it ended higher or left its phase. Its cut leaves part of a rumpled layer on each face, so each of its layers here joins parts of two. Like films may lie on either cut, and a difference between them can be mainly due to that. The bare film that its change counts from lies on another cut of the crystal, so that change includes rearranging the film from one cut to the other. The bare film that its change counts from is only metastable, 0.06 J/m² over one that has left the phase, in r²SCAN+rVV10.", "r²SCAN+rVV10": 4.78, "one-shot HSE06": 6.0, "HSE06": 5.87}, {"member": "tetragonal (P4₂/nmc), (001)", "note": "A film that we count as having left this phase is 0.89 J/m² lower in r²SCAN+rVV10. Any faces with which it leaves its phase are passed over, so its faces needn't be those that it has at other thicknesses. The bare film that its change counts from is only metastable, 0.19 J/m² over one that has left the phase, in r²SCAN+rVV10.", "r²SCAN+rVV10": 3.55, "HSE06": 4.51}, {"member": "tetragonal (P4₂/nmc), (110)", "note": "It has left its phase, as it was cut, and its middle fits the monoclinic (P2₁/c) crystal."}]}, {"quantity": "the crystal's ionisation energy through the film's faces, as their mean, in eV", "methods_and_checks": ["Single points, in VASP unless another code is named, on r²SCAN+rVV10 structures that the learned potential PET-MAD searched, at 0 K with static nuclei. One-shot HSE06 is HSE06's energy and levels on r²SCAN+rVV10's orbitals, without self-consistency. The crystals' ionisation energies in HSE06, one-shot or self-consistent, against 9 from photoemission on oxides and GaN: 7% off on average (our mark is 10%), and 3 are too large in size; the changes between them are 71% off (mark 50%), and 24 of 27 go the right way. This missed our marks. A search with twice the effort, from another seed, found a lower form, by over 0.02 J/m², in 3 of 34 films with an ending or moved ions that keep their phase. The largest gain was 0.09 J/m², or 8% of their mean surface energy. The records give the forms so found, but a film with no such start may have missed as much. One-shot gaps are wider than self-consistent ones by 10% in TiO2, 32% in CeO2, and within 5% of them in our other compounds that had both."], "members": [{"member": "antipolar orthorhombic (Pbca), (100)", "note": "It was cut through a plane of cations, which left at least one face grooved or stepped, with its outer plane only partly filled. Its layers here are equal groups of cations in order of their heights as cut, and one may span two planes. It lies on another cut of the crystal than the one that breaks the fewest bonds, on which it ended higher or left its phase. Like films may lie on either cut, and a difference between them can be mainly due to that. The bare film that its change counts from lies on another cut of the crystal, so that change includes rearranging the film from one cut to the other. The bare film that its change counts from is only metastable, 0.37 J/m² over one that has left the phase, in r²SCAN+rVV10. Its cut leaves two unlike faces.", "r²SCAN+rVV10": 8.92, "one-shot HSE06": 9.68, "HSE06": 9.68}, {"member": "monoclinic (P2₁/c), (001)", "note": "It lies on another cut of the crystal than the one that breaks the fewest bonds, on which it ended higher or left its phase. Its cut leaves part of a rumpled layer on each face, so each of its layers here joins parts of two. Like films may lie on either cut, and a difference between them can be mainly due to that. The bare film that its change counts from lies on another cut of the crystal, so that change includes rearranging the film from one cut to the other.", "r²SCAN+rVV10": 8.96, "one-shot HSE06": 9.7, "HSE06": 9.71}, {"member": "monoclinic (P2₁/c), (010)", "note": "It lies on another cut of the crystal than the one that breaks the fewest bonds, on which it ended higher or left its phase. Its cut leaves part of a rumpled layer on each face, so each of its layers here joins parts of two. Like films may lie on either cut, and a difference between them can be mainly due to that. The bare film that its change counts from lies on another cut of the crystal, so that change includes rearranging the film from one cut to the other.", "r²SCAN+rVV10": 8.77, "one-shot HSE06": 9.51, "HSE06": 9.51}, {"member": "monoclinic (P2₁/c), (100)", "note": "It was cut through a plane of cations, which left at least one face grooved or stepped, with its outer plane only partly filled. Its layers here are equal groups of cations in order of their heights as cut, and one may span two planes. It lies on another cut of the crystal than the one that breaks the fewest bonds, on which it ended higher or left its phase. Like films may lie on either cut, and a difference between them can be mainly due to that. The bare film that its change counts from lies on another cut of the crystal, so that change includes rearranging the film from one cut to the other. Its cut leaves two unlike faces.", "r²SCAN+rVV10": 8.83, "one-shot HSE06": 9.57, "HSE06": 9.59}, {"member": "polar orthorhombic (Pca2₁), (001)", "note": "It has left its phase, as it was cut, and its middle fits the monoclinic (P2₁/c) crystal."}, {"member": "polar orthorhombic (Pca2₁), (010)", "note": "It was cut through a plane of cations, which left at least one face grooved or stepped, with its outer plane only partly filled. Its layers here are equal groups of cations in order of their heights as cut, and one may span two planes. It lies on another cut of the crystal than the one that breaks the fewest bonds, on which it ended higher or left its phase. Like films may lie on either cut, and a difference between them can be mainly due to that. The bare film that its change counts from lies on another cut of the crystal, so that change includes rearranging the film from one cut to the other. The bare film that its change counts from is only metastable, 0.44 J/m² over one that has left the phase, in r²SCAN+rVV10. Its cut leaves two unlike faces.", "r²SCAN+rVV10": 8.87, "one-shot HSE06": 9.63, "HSE06": 9.65}, {"member": "polar orthorhombic (Pca2₁), (100)", "note": "It lies on another cut of the crystal than the one that breaks the fewest bonds, on which it ended higher or left its phase. Its cut leaves part of a rumpled layer on each face, so each of its layers here joins parts of two. Like films may lie on either cut, and a difference between them can be mainly due to that. The bare film that its change counts from lies on another cut of the crystal, so that change includes rearranging the film from one cut to the other. The bare film that its change counts from is only metastable, 0.06 J/m² over one that has left the phase, in r²SCAN+rVV10.", "r²SCAN+rVV10": 8.98, "one-shot HSE06": 9.74, "HSE06": 9.75}, {"member": "tetragonal (P4₂/nmc), (001)", "note": "A film that we count as having left this phase is 0.89 J/m² lower in r²SCAN+rVV10. Any faces with which it leaves its phase are passed over, so its faces needn't be those that it has at other thicknesses. The bare film that its change counts from is only metastable, 0.19 J/m² over one that has left the phase, in r²SCAN+rVV10.", "r²SCAN+rVV10": 9.25, "one-shot HSE06": 9.96, "HSE06": 10.0}, {"member": "tetragonal (P4₂/nmc), (110)", "note": "It has left its phase, as it was cut, and its middle fits the monoclinic (P2₁/c) crystal."}], "agreement": {"margin": 0.05, "all methods": {"on_each_member's_sign": {"agree": 7, "disagree": 0}, "on_each_pair's_order": {"agree": 17, "disagree": 0, "too_close_to_tell": 4}}, "one-shot HSE06 against r²SCAN+rVV10": {"on_each_member's_sign": {"agree": 7, "disagree": 0}, "on_each_pair's_order": {"agree": 17, "disagree": 0, "too_close_to_tell": 4}, "mean_difference": 0.744, "mean_absolute_difference_as_percent_of_the_mean_size": 8.3, "mean_absolute_difference_in_changes_between_members_as_percent_of_their_mean_size": 11.5}, "HSE06 against r²SCAN+rVV10": {"on_each_member's_sign": {"agree": 7, "disagree": 0}, "on_each_pair's_order": {"agree": 17, "disagree": 0, "too_close_to_tell": 4}, "mean_difference": 0.759, "mean_absolute_difference_as_percent_of_the_mean_size": 8.5, "mean_absolute_difference_in_changes_between_members_as_percent_of_their_mean_size": 9.3}}}, {"quantity": "the energy of the change from the bare film, against free HCl and H2O at 0 K, in eV for each (O replaced by 2 Cl)", "methods_and_checks": ["Single points, in VASP unless another code is named, on r²SCAN+rVV10 structures that the learned potential PET-MAD searched, at 0 K with static nuclei. One-shot HSE06 is HSE06's energy and levels on r²SCAN+rVV10's orbitals, without self-consistency. It hasn't been checked against measurements. A search with twice the effort, from another seed, found a lower form, by over 0.02 J/m², in 3 of 34 films with an ending or moved ions that keep their phase. The largest gain was 0.09 J/m², or 8% of their mean surface energy. The records give the forms so found, but a film with no such start may have missed as much."], "members": [{"member": "antipolar orthorhombic (Pbca), (100)", "note": "It was cut through a plane of cations, which left at least one face grooved or stepped, with its outer plane only partly filled. Its layers here are equal groups of cations in order of their heights as cut, and one may span two planes. It lies on another cut of the crystal than the one that breaks the fewest bonds, on which it ended higher or left its phase. Like films may lie on either cut, and a difference between them can be mainly due to that. The bare film that its change counts from lies on another cut of the crystal, so that change includes rearranging the film from one cut to the other. The bare film that its change counts from is only metastable, 0.37 J/m² over one that has left the phase, in r²SCAN+rVV10. Its cut leaves two unlike faces.", "r²SCAN+rVV10": -1.812, "r²SCAN": -1.672, "PBEsol": -1.518, "LDA": -1.638, "one-shot HSE06": -1.677, "HSE06": -1.681}, {"member": "monoclinic (P2₁/c), (001)", "note": "It lies on another cut of the crystal than the one that breaks the fewest bonds, on which it ended higher or left its phase. Its cut leaves part of a rumpled layer on each face, so each of its layers here joins parts of two. Like films may lie on either cut, and a difference between them can be mainly due to that. The bare film that its change counts from lies on another cut of the crystal, so that change includes rearranging the film from one cut to the other.", "r²SCAN+rVV10": -1.977, "r²SCAN": -1.772, "PBEsol": -1.735, "LDA": -2.01, "one-shot HSE06": -1.745, "HSE06": -1.748}, {"member": "monoclinic (P2₁/c), (010)", "note": "It lies on another cut of the crystal than the one that breaks the fewest bonds, on which it ended higher or left its phase. Its cut leaves part of a rumpled layer on each face, so each of its layers here joins parts of two. Like films may lie on either cut, and a difference between them can be mainly due to that. The bare film that its change counts from lies on another cut of the crystal, so that change includes rearranging the film from one cut to the other.", "r²SCAN+rVV10": -1.539, "r²SCAN": -1.38, "PBEsol": -1.338, "LDA": -1.577, "one-shot HSE06": -1.382, "HSE06": -1.39}, {"member": "monoclinic (P2₁/c), (100)", "note": "It was cut through a plane of cations, which left at least one face grooved or stepped, with its outer plane only partly filled. Its layers here are equal groups of cations in order of their heights as cut, and one may span two planes. It lies on another cut of the crystal than the one that breaks the fewest bonds, on which it ended higher or left its phase. Like films may lie on either cut, and a difference between them can be mainly due to that. The bare film that its change counts from lies on another cut of the crystal, so that change includes rearranging the film from one cut to the other. Its cut leaves two unlike faces.", "r²SCAN+rVV10": -1.859, "r²SCAN": -1.697, "PBEsol": -1.567, "LDA": -1.759, "one-shot HSE06": -1.704, "HSE06": -1.71}, {"member": "polar orthorhombic (Pca2₁), (010)", "note": "It was cut through a plane of cations, which left at least one face grooved or stepped, with its outer plane only partly filled. Its layers here are equal groups of cations in order of their heights as cut, and one may span two planes. It lies on another cut of the crystal than the one that breaks the fewest bonds, on which it ended higher or left its phase. Like films may lie on either cut, and a difference between them can be mainly due to that. The bare film that its change counts from lies on another cut of the crystal, so that change includes rearranging the film from one cut to the other. The bare film that its change counts from is only metastable, 0.44 J/m² over one that has left the phase, in r²SCAN+rVV10. Its cut leaves two unlike faces.", "r²SCAN+rVV10": -1.841, "r²SCAN": -1.696, "PBEsol": -1.545, "LDA": -1.682, "one-shot HSE06": -1.704, "HSE06": -1.709}, {"member": "polar orthorhombic (Pca2₁), (100)", "note": "It lies on another cut of the crystal than the one that breaks the fewest bonds, on which it ended higher or left its phase. Its cut leaves part of a rumpled layer on each face, so each of its layers here joins parts of two. Like films may lie on either cut, and a difference between them can be mainly due to that. The bare film that its change counts from lies on another cut of the crystal, so that change includes rearranging the film from one cut to the other. The bare film that its change counts from is only metastable, 0.06 J/m² over one that has left the phase, in r²SCAN+rVV10.", "r²SCAN+rVV10": -1.829, "r²SCAN": -1.609, "PBEsol": -1.58, "LDA": -1.847, "one-shot HSE06": -1.555, "HSE06": -1.556}, {"member": "tetragonal (P4₂/nmc), (001)", "note": "A film that we count as having left this phase is 0.89 J/m² lower in r²SCAN+rVV10. Any faces with which it leaves its phase are passed over, so its faces needn't be those that it has at other thicknesses. The bare film that its change counts from is only metastable, 0.19 J/m² over one that has left the phase, in r²SCAN+rVV10.", "r²SCAN+rVV10": -0.364, "r²SCAN": -0.038, "PBEsol": -0.248, "LDA": -0.787, "one-shot HSE06": 0.055, "HSE06": 0.049}, {"member": "tetragonal (P4₂/nmc), (110)", "note": "It has left its phase, as it was cut, and its middle fits the monoclinic (P2₁/c) crystal."}]}, {"quantity": "the mean surface stress, in N/m", "methods_and_checks": ["Single points, in VASP unless another code is named, on r²SCAN+rVV10 structures that the learned potential PET-MAD searched, at 0 K with static nuclei. One-shot HSE06 is HSE06's energy and levels on r²SCAN+rVV10's orbitals, without self-consistency. It hasn't been checked against measurements. A search with twice the effort, from another seed, found a lower form, by over 0.02 J/m², in 3 of 34 films with an ending or moved ions that keep their phase. The largest gain was 0.09 J/m², or 8% of their mean surface energy. The records give the forms so found, but a film with no such start may have missed as much."], "members": [{"member": "antipolar orthorhombic (Pbca), (100)", "note": "It was cut through a plane of cations, which left at least one face grooved or stepped, with its outer plane only partly filled. Its layers here are equal groups of cations in order of their heights as cut, and one may span two planes. It lies on another cut of the crystal than the one that breaks the fewest bonds, on which it ended higher or left its phase. Like films may lie on either cut, and a difference between them can be mainly due to that. The bare film that its change counts from lies on another cut of the crystal, so that change includes rearranging the film from one cut to the other. The bare film that its change counts from is only metastable, 0.37 J/m² over one that has left the phase, in r²SCAN+rVV10. Its cut leaves two unlike faces.", "r²SCAN+rVV10": -0.88}, {"member": "monoclinic (P2₁/c), (001)", "note": "It lies on another cut of the crystal than the one that breaks the fewest bonds, on which it ended higher or left its phase. Its cut leaves part of a rumpled layer on each face, so each of its layers here joins parts of two. Like films may lie on either cut, and a difference between them can be mainly due to that. The bare film that its change counts from lies on another cut of the crystal, so that change includes rearranging the film from one cut to the other.", "r²SCAN+rVV10": -0.26}, {"member": "monoclinic (P2₁/c), (010)", "note": "It lies on another cut of the crystal than the one that breaks the fewest bonds, on which it ended higher or left its phase. Its cut leaves part of a rumpled layer on each face, so each of its layers here joins parts of two. Like films may lie on either cut, and a difference between them can be mainly due to that. The bare film that its change counts from lies on another cut of the crystal, so that change includes rearranging the film from one cut to the other.", "r²SCAN+rVV10": -0.82}, {"member": "monoclinic (P2₁/c), (100)", "note": "It was cut through a plane of cations, which left at least one face grooved or stepped, with its outer plane only partly filled. Its layers here are equal groups of cations in order of their heights as cut, and one may span two planes. It lies on another cut of the crystal than the one that breaks the fewest bonds, on which it ended higher or left its phase. Like films may lie on either cut, and a difference between them can be mainly due to that. The bare film that its change counts from lies on another cut of the crystal, so that change includes rearranging the film from one cut to the other. Its cut leaves two unlike faces.", "r²SCAN+rVV10": -1.92}, {"member": "polar orthorhombic (Pca2₁), (001)", "note": "It has left its phase, as it was cut, and its middle fits the monoclinic (P2₁/c) crystal."}, {"member": "polar orthorhombic (Pca2₁), (010)", "note": "It was cut through a plane of cations, which left at least one face grooved or stepped, with its outer plane only partly filled. Its layers here are equal groups of cations in order of their heights as cut, and one may span two planes. It lies on another cut of the crystal than the one that breaks the fewest bonds, on which it ended higher or left its phase. Like films may lie on either cut, and a difference between them can be mainly due to that. The bare film that its change counts from lies on another cut of the crystal, so that change includes rearranging the film from one cut to the other. The bare film that its change counts from is only metastable, 0.44 J/m² over one that has left the phase, in r²SCAN+rVV10. Its cut leaves two unlike faces.", "r²SCAN+rVV10": -1.21}, {"member": "polar orthorhombic (Pca2₁), (100)", "note": "It lies on another cut of the crystal than the one that breaks the fewest bonds, on which it ended higher or left its phase. Its cut leaves part of a rumpled layer on each face, so each of its layers here joins parts of two. Like films may lie on either cut, and a difference between them can be mainly due to that. The bare film that its change counts from lies on another cut of the crystal, so that change includes rearranging the film from one cut to the other. The bare film that its change counts from is only metastable, 0.06 J/m² over one that has left the phase, in r²SCAN+rVV10.", "r²SCAN+rVV10": -1.31}, {"member": "tetragonal (P4₂/nmc), (001)", "note": "A film that we count as having left this phase is 0.89 J/m² lower in r²SCAN+rVV10. Any faces with which it leaves its phase are passed over, so its faces needn't be those that it has at other thicknesses. The bare film that its change counts from is only metastable, 0.19 J/m² over one that has left the phase, in r²SCAN+rVV10.", "r²SCAN+rVV10": -5.85}, {"member": "tetragonal (P4₂/nmc), (110)", "note": "It has left its phase, as it was cut, and its middle fits the monoclinic (P2₁/c) crystal."}]}, {"quantity": "the polar shift in the film's middle, as a percentage of the crystal's", "methods_and_checks": ["Single points, in VASP unless another code is named, on r²SCAN+rVV10 structures that the learned potential PET-MAD searched, at 0 K with static nuclei. One-shot HSE06 is HSE06's energy and levels on r²SCAN+rVV10's orbitals, without self-consistency. It hasn't been checked against measurements. A search with twice the effort, from another seed, found a lower form, by over 0.02 J/m², in 3 of 34 films with an ending or moved ions that keep their phase. The largest gain was 0.09 J/m², or 8% of their mean surface energy. The records give the forms so found, but a film with no such start may have missed as much."], "members": [{"member": "polar orthorhombic (Pca2₁), (001)", "note": "It has left its phase, as it was cut, and its middle fits the monoclinic (P2₁/c) crystal."}, {"member": "polar orthorhombic (Pca2₁), (010)", "note": "It was cut through a plane of cations, which left at least one face grooved or stepped, with its outer plane only partly filled. Its layers here are equal groups of cations in order of their heights as cut, and one may span two planes. It lies on another cut of the crystal than the one that breaks the fewest bonds, on which it ended higher or left its phase. Like films may lie on either cut, and a difference between them can be mainly due to that. The bare film that its change counts from lies on another cut of the crystal, so that change includes rearranging the film from one cut to the other. The bare film that its change counts from is only metastable, 0.44 J/m² over one that has left the phase, in r²SCAN+rVV10. Its cut leaves two unlike faces.", "r²SCAN+rVV10": 90.0}, {"member": "polar orthorhombic (Pca2₁), (100)", "note": "It lies on another cut of the crystal than the one that breaks the fewest bonds, on which it ended higher or left its phase. Its cut leaves part of a rumpled layer on each face, so each of its layers here joins parts of two. Like films may lie on either cut, and a difference between them can be mainly due to that. The bare film that its change counts from lies on another cut of the crystal, so that change includes rearranging the film from one cut to the other. The bare film that its change counts from is only metastable, 0.06 J/m² over one that has left the phase, in r²SCAN+rVV10.", "r²SCAN+rVV10": 98.0}]}]}